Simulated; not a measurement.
{"formula": "Cs2AgU3S8", "space_group": "Cm", "property": "plasma frequency and Fermi velocity", "method": {"name": "r²SCAN+rVV10", "program": "The DFT code and BoltzTraP2 26.3.1", "known_error": "In our tests on 28 metals, its plasma frequencies missed the measured ones by 13% in the median and were mostly too high, most of all in the magnets Fe and FeSn, at 1.7 and 2.6 times the measured."}, "notes": ["BoltzTraP2 interpolated the bands from 16346 irreducible k-points. The sums over the Fermi surface are at 300 K, without spin–orbit coupling. The plasma frequency is Drude's, unscreened. All electrons are taken to have one mean free path λ, which isn't calculated. Correlations that make electrons heavier are left out.", "In reality an actinide's 5f bands are much changed by spin–orbit coupling and by correlation, which are left out, so these figures are only a rough guide wherever those bands reach the Fermi level.", "These are the figures of the magnetic order that is given, and can change much with that order.", "The remaining notes are on the crystal's structure and ground state.", "A partly filled 5f shell has several states in r²SCAN, and a calculation can end in one that is up to 0.1 eV per atom above the lowest, with another gap and another ranking of the magnetic orders. An order of the 5f electrons can distort a crystal far more here than it really does: in our tests it strained a cubic one by 3.5%.", "The ground state's moments on uranium are the spins alone, without the orbital moments that spin–orbit coupling brings. The real moments on uranium, and their order, may be quite different, or they may vanish.", "r²SCAN puts the filled 5f levels of uranium too high and the empty ones too low, which can close a gap, and then makes its magnetic order unreliable.", "r²SCAN+rVV10 can give a metal moments that are too large, or that the real one lacks, and can choose the wrong order."], "caution": "Some of these results are doubtful; see the notes after them.", "structure": {"cell": {"a": 13.992, "b": 7.87, "c": 8.469, "beta": 105.36}, "sites": [["Cs", "2a", 0, 0, 0], ["Cs", "2a", 0.3381, 0, 0.0135], ["Ag", "2a", 0.4559, 0, 0.5347], ["U", "2a", 0.9188, 0, 0.4933], ["U", "4b", 0.1712, 0.252, 0.5014], ["S", "2a", 0.1165, 0, 0.6782], ["S", "2a", 0.2105, 0, 0.3235], ["S", "2a", 0.6408, 0, 0.6937], ["S", "2a", 0.723, 0, 0.3199], ["S", "4b", 0.3621, 0.2534, 0.6675], ["S", "4b", 0.482, 0.2554, 0.3264]], "relaxed_in": "r²SCAN+rVV10", "starting_structure": "a calculated one from the Alexandria database"}, "values": {"plasma_frequency_eV": 0.38, "rms_fermi_velocity_1e5_m_per_s": 1.49, "resistivity_times_mean_free_path_1e-16_ohm_m2": 558, "lowest_plasma_frequency_eV": 0.01, "highest_plasma_frequency_eV": 0.63, "resistivity_times_mean_free_path_along_best_axis_1e-16_ohm_m2": 208, "resistivity_times_mean_free_path_along_worst_axis_1e-16_ohm_m2": null, "spin_polarisation_of_current_percent": 100}, "ground_state": {"method": "r²SCAN+rVV10", "program": "dft", "energy_above_hull_meV_per_atom": 61, "magnetic_order": "ferromagnetic", "kind_of_order_is_decided_in_this_method": false}, "notes_on_the_results": {"notes": ["The plasma frequency is 0.63 eV along b, 0.17 along a and 0.01 normal to the ab plane, with a root mean square of 0.38.", "The resistivity times λ is 208 × 10⁻¹⁶ Ω m² along b, 1800 along a and over 100000 normal to the ab plane, with a harmonic mean of 558. A product of over 999 isn't given as a value, since it is only rough, and the k-mesh's noise can make it far too low.", "The mean plasma frequency is 0.38 eV for the majority spin and 0.00 eV for the minority spin, which add in squares. In these sums the two spins have 0.08 and 0.00 states per eV and atom. With one relaxation time, the current's spin polarisation is 100%, in favour of the majority spin.", "A plasma frequency under 0.2 eV may be mostly the k-mesh's noise.", "In this method it has few carriers, whose number rests on a slight overlap of the bands, so these figures are only rough.", "The remaining notes are on the crystal's structure and ground state.", "The crystal's relaxation moved far from the starting structure.", "The crystal's relaxation began in space group R3m with 14 atoms in the primitive cell, and didn't keep that symmetry.", "The magnetic order is undecided, since an order that lay near or below parallel spins in rougher runs has no final run on this structure.", "The ground state's bands, in r²SCAN+rVV10, touch or overlap only slightly, and that functional can close a real gap.", "Spin–orbit coupling takes the ground state's density of states at the Fermi level from 0.11 to 0.15 per eV per atom."]}, "run_times": {"this_property": ["r²SCAN+rVV10 single point with band energies, 58 runs (14 atoms, 240 k-points, spin-polarised): from 52 s (bands at 55 k-points) to 9.5 min (bands at 564 k-points) on 16 vCPUs, summing to 4.5 h.", "BoltzTraP2, band interpolation and Boltzmann transport, 5 runs (14 atoms, 4 bands): from 2 s (55 irreducible k-points) to 28 s (2,628 irreducible k-points) on 4 vCPUs, summing to 40 s.", "BoltzTraP2, band interpolation and Boltzmann transport, 2 runs (14 atoms, 4 bands): 2.4 min (7,894 irreducible k-points) and 15 min (16,346 irreducible k-points) on 32 vCPUs.", "Together these used 81 vCPU-hours."]}}